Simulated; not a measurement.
{"formula": "Li6AsS5I", "space_group": "Cc", "property": "Bader charges", "method": {"name": "r²SCAN, with Bader's analysis of the density", "program": "our DFT code", "known_error": "In our tests on over 100 crystals, our DFT code's and VASP's mean charges of an element differed by 0.01 e in the median, and by about 0.3 e at most, in perchlorates, where our DFT code's match a calculation with all the electrons."}, "notes": ["Sites are numbered by element in the order of the structure's list, and are given only where an element's atoms differ by 0.05 e or more.", "A Bader charge is not an oxidation state: in a salt it's usually smaller, and in an alloy it also counts how the atoms share the space.", "Our own script averages the atoms' charges, and gives any maximum of the density on a bond between two like atoms of a non-metal or metalloid to those atoms.", "The values leave out spin–orbit coupling.", "The remaining notes are on the crystal's structure and ground state.", "The gap in r²SCAN is typically 20 to 30% too narrow, by our tests.", "With spin–orbit coupling a gap in r²SCAN is usually too narrow, so it needn't be nearer the real one than the gap without."], "caution": "The crystal's structure or ground state is in some doubt; see the notes after the results.", "structure": {"cell": {"a": 12.545, "b": 7.163, "c": 12.637, "beta": 108.96}, "sites": [["Li", "4a", 0, 0.0018, 0], ["Li", "4a", 0.0149, 0.4807, 0.4997], ["Li", "4a", 0.0173, 0.333, 0.2], ["Li", "4a", 0.1866, 0.249, 0.9214], ["Li", "4a", 0.2069, 0.01, 0.6928], ["Li", "4a", 0.2886, 0.4183, 0.1873], ["As", "4a", 0.2501, 0.2443, 0.4528], ["S", "4a", 0.067, 0.2352, 0.3941], ["S", "4a", 0.1232, 0.2519, 0.0802], ["S", "4a", 0.3036, 0.4925, 0.3855], ["S", "4a", 0.3125, 0.0025, 0.8926], ["S", "4a", 0.314, 0.2533, 0.6343], ["I", "4a", 0.0063, 0.2505, 0.6951]], "relaxed_in": "r²SCAN", "starting_structure": "a calculated one from the Materials Cloud three-dimensional crystals database, as copied in the data set Massive Atomic Diversity"}, "values": {"mean_charges_e": {"Li": 0.89, "As": 1.23, "S": -1.14, "I": -0.89}, "charges_of_unlike_sites_e": {"S1": -1.0, "S2": -1.74, "S3": -0.98, "S4": -0.98, "S5": -0.98}, "mean_basin_volumes_Å3": {"Li": 3.9, "As": 13.9, "S": 35.4, "I": 54.2}}, "ground_state": {"method": "r²SCAN", "program": "our DFT code", "energy_above_hull_meV_per_atom": 0, "magnetic_order": "none"}, "notes_on_the_results": {"notes": ["The remaining notes are on the crystal's structure and ground state.", "The competing phase LiI in space group P6_3mc has its ions in tetrahedra, and isn't the usual form, which is rock salt."]}, "run_times": {"this_property": ["Our DFT code, r²SCAN single point with Bader charges (26 atoms, 72 k-points): 12 s on 16 vCPUs (AMD EPYC)."]}}